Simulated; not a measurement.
{"material": "amorphous Hf₀.₉Tb₀.₁O₁.₉₅ on monolayer WSe₂", "family": "amorphous insulators on monolayer channels", "design": {"channel": "WSe2", "host": "Hf", "guest": "Tb", "share": 0.1, "nitrogen": 0}, "what": "one periodic stack of amorphous Hf₀.₉Tb₀.₁O₁.₉₅ and monolayer WSe₂, with two interfaces", "formula": "Hf36Tb4W12H8O82Se24", "method": "A stack is periodic, with one perfect trigonal prismatic sheet of 12 formula units between the two faces of a film of the insulator. The film was melted and quenched alone by the learned potential PET-MAD, with every mass set to 25 u, and four hydrogens on each face, which extra anions balance (two H₂O in an oxide). Restraints kept it within 21 Å, the anions apart, and each hydrogen on an anion near its face. That potential, with D3's dispersion, laid the sheet on the film and set the stack's height. Then r²SCAN+rVV10 relaxed its atoms for up to about eight steps at Γ, and r²SCAN at one other k-point lined up the sheet and the film's middle by the potentials at their atoms. The insulator's edges are medians over 6 cells of the glass alone, which PET-MAD quenched and r²SCAN relaxed. They are from PBE0 with 1/ε∞ of exact exchange, in one snapshot of PET-MAD's zero-point and 300 K vibrations. The sheet is cut from the 2H crystal, as r²SCAN+rVV10 relaxes that. Its edges are the free sheet's in HSE06, each moved as spin–orbit coupling moves r²SCAN's. The code is our DFT code, but for the crystal, the spin–orbit shifts and the glass's ε∞, which are VASP's.", "check_against_measurements": {"summary": "This method failed its check, against 20 barriers for holes by photoemission on MoS₂ and WS₂ of one or more layers. A change of insulator was 1.31 eV off (root mean square), where 0.5 was allowed and predicting no change gives 1.28. The values were 1.0 eV off, and the worst, one each of TiO₂ and ZnO, 2.5 eV. Three changes of channel on silica were 0.95 eV off, against 0.57. Six conduction edges by internal photoemission were from 0.4 eV too low to 1.4 eV too high. These figures are from before hydrogen was tethered to the anions in the melt. The channel's gap, which the barrier for electrons subtracts, is unchecked, as are the density, the permittivity and the bonds.", "properties": {}}, "known_limit": "Where our DFT code holds a lanthanide's 4f shell in the core, it uses pslibrary's PAW files with an added f projector. That projector was set by agreement with VASP, so a repeat in VASP isn't wholly independent.", "caveats": ["The barriers rest on the dipoles of the film's faces, which the potential and the assumed amount of hydrogen set, and the standard errors leave that out. The potential feels no long-range field, and nothing keeps a film unpolarised. So a stack's barriers are for the film's middle, between faces whose own can differ by 2 eV. An insulator that is grown on a sheet may meet it quite differently, and its screening of the sheet's gap isn't included.", "A stack has a gap if r²SCAN gives it over 0.3 eV at its one k-point. The others are averaged in, and the mean is unsound if they are the majority.", "The learned potential treated Tb as Y. DFT has Tb with its 4f shell in the core, so the edges leave out any 4f levels.", "By our own rule, a cell is partly crystallised if its cations' strongest Bragg peak is over half a perfect crystal's. Glassy ones have 0.15 to 0.4 of it, and some lie between.", "The hybrid's gaps of these glasses can miss those of real films by about 2 eV either way. Silica's is 9.9 eV against a measured 8.9 (Afanas'ev and Stesmans, 2000).", "The quick quench leaves defects in some films, such as molecules of water, or silicon with under four anions."], "this_stack": {"electron_barrier_ev": 2.105, "hole_barrier_ev": 2.123, "r2scan_gap_at_one_k_point_ev": 2.302}, "mean_of_all_stacks": {"electron_barrier_ev": 1.515, "hole_barrier_ev": 2.712, "percent_with_a_gap": 100.0}, "partly_crystallised": false, "strongest_bragg_peak_of_the_cations": 0.328, "closest_pair_across_without_hydrogen": {"atoms": "Se–O", "angstrom": 3.12}, "hydrogens_on_no_anion": 0, "oxygens_with_two_or_more_hydrogens": 0, "quench_ps": 13.8, "structure_from_learned_potential": {"lattice_angstrom": [[11.424, 0.0, 0.0], [-5.712, 9.894, 0.0], [0.0, 0.0, 25.184]], "sites_fractional": [["W", 0.1579, 0.6417, 0.0518], ["Se", 0.8244, 0.3088, 0.9861], ["Se", 0.8254, 0.3088, 0.1182], ["W", 0.3236, 0.9736, 0.0533], ["Se", 0.9916, 0.6422, 0.986], ["Se", 0.9919, 0.6421, 0.1184], ["W", 0.1568, 0.1423, 0.0525], ["Se", 0.825, 0.8087, 0.9859], ["Se", 0.8238, 0.809, 0.1182], ["W", 0.3245, 0.4764, 0.0514], ["Se", 0.9911, 0.1428, 0.986], ["Se", 0.9902, 0.1425, 0.118], ["W", 0.4906, 0.8076, 0.0514], ["Se", 0.1582, 0.4761, 0.9849], ["Se", 0.1585, 0.4757, 0.1178], ["W", 0.4917, 0.3088, 0.0526], ["Se", 0.1571, 0.9745, 0.9877], ["Se", 0.1567, 0.9755, 0.1186], ["W", 0.6578, 0.6429, 0.052], ["Se", 0.3239, 0.3076, 0.9863], ["Se", 0.3245, 0.3097, 0.1179], ["W", 0.8242, 0.9752, 0.0517], ["Se", 0.4916, 0.642, 0.9852], ["Se", 0.4908, 0.642, 0.1178], ["W", 0.6589, 0.1415, 0.0525], ["Se", 0.3241, 0.8091, 0.986], ["Se", 0.3246, 0.8072, 0.1184], ["W", 0.8261, 0.4759, 0.0524], ["Se", 0.4904, 0.1387, 0.988], ["Se", 0.4918, 0.142, 0.1185], ["W", 0.9901, 0.8075, 0.0526], ["Se", 0.66, 0.4767, 0.987], ["Se", 0.6584, 0.4762, 0.1181], ["W", 0.992, 0.31, 0.0518], ["Se", 0.6579, 0.9756, 0.9856], ["Se", 0.657, 0.9731, 0.1172], ["O", 0.448, 0.2675, 0.5849], ["O", 0.4837, 0.2383, 0.789], ["O", 0.1134, 0.0999, 0.868], ["O", 0.1464, 0.0267, 0.3291], ["O", 0.9011, 0.4188, 0.356], ["O", 0.0222, 0.6192, 0.763], ["O", 0.5685, 0.744, 0.7014], ["Hf", 0.4283, 0.7906, 0.7529], ["Hf", 0.5769, 0.1246, 0.7612], ["O", 0.282, 0.9707, 0.8714], ["O", 0.2881, 0.1329, 0.6707], ["O", 0.1712, 0.7901, 0.525], ["O", 0.8529, 0.195, 0.6772], ["O", 0.0499, 0.3346, 0.4736], ["Hf", 0.2688, 0.249, 0.6043], ["O", 0.5418, 0.1671, 0.6918], ["Hf", 0.8997, 0.8389, 0.6683], ["Hf", 0.0543, 0.2644, 0.6886], ["O", 0.3007, 0.5967, 0.7206], ["O", 0.2653, 0.7062, 0.8112], ["O", 0.4744, 0.1019, 0.4231], ["Hf", 0.2133, 0.8442, 0.7984], ["O", 0.1872, 0.9602, 0.4297], ["O", 0.3893, 0.9673, 0.3411], ["Hf", 0.9584, 0.0379, 0.5613], ["O", 0.7062, 0.3452, 0.6204], ["O", 0.6902, 0.1184, 0.3561], ["O", 0.9583, 0.6512, 0.477], ["O", 0.371, 0.4481, 0.5822], ["Hf", 0.3268, 0.2629, 0.7378], ["Hf", 0.4234, 0.5594, 0.6581], ["Hf", 0.6532, 0.3876, 0.8262], ["O", 0.6254, 0.0302, 0.616], ["Hf", 0.1173, 0.5903, 0.6909], ["Hf", 0.9799, 0.0172, 0.3558], ["Hf", 0.7349, 0.0312, 0.2985], ["O", 0.9154, 0.481, 0.6743], ["O", 0.9235, 0.1484, 0.3252], ["O", 0.3827, 0.4982, 0.4455], ["Hf", 0.6702, 0.7633, 0.3639], ["O", 0.3176, 0.331, 0.818], ["Hf", 0.8867, 0.3447, 0.612], ["Hf", 0.5642, 0.4898, 0.5546], ["O", 0.2596, 0.8146, 0.7179], ["O", 0.0337, 0.819, 0.8259], ["O", 0.0626, 0.417, 0.8486], ["Hf", 0.3121, 0.7759, 0.5745], ["Tb", 0.8894, 0.2368, 0.4045], ["O", 0.8341, 0.3768, 0.4599], ["O", 0.6682, 0.5674, 0.8246], ["O", 0.2748, 0.3564, 0.6746], ["O", 0.8706, 0.666, 0.632], ["O", 0.5908, 0.8052, 0.4301], ["O", 0.0923, 0.5782, 0.4239], ["O", 0.158, 0.171, 0.5359], ["O", 0.0553, 0.879, 0.7191], ["Hf", 0.9734, 0.7127, 0.559], ["Tb", 0.016, 0.9968, 0.7843], ["O", 0.3534, 0.2659, 0.3981], ["O", 0.0589, 0.9073, 0.6137], ["O", 0.8562, 0.5117, 0.8463], ["O", 0.5093, 0.293, 0.8871], ["O", 0.3576, 0.9644, 0.6081], ["O", 0.804, 0.8909, 0.3075], ["Hf", 0.9358, 0.4172, 0.8002], ["O", 0.8745, 0.9745, 0.7171], ["Hf", 0.6085, 0.6528, 0.7657], ["O", 0.8012, 0.8179, 0.8088], ["Hf", 0.7708, 0.7697, 0.4851], ["O", 0.1267, 0.2041, 0.7493], ["Hf", 0.8592, 0.5352, 0.4103], ["O", 0.5736, 0.8648, 0.3345], ["Hf", 0.5332, 0.9595, 0.3993], ["O", 0.5439, 0.3764, 0.4878], ["O", 0.2419, 0.0671, 0.7819], ["O", 0.4748, 0.4749, 0.7345], ["O", 0.7012, 0.0852, 0.229], ["Hf", 0.3161, 0.1684, 0.8499], ["O", 0.0848, 0.4231, 0.64], ["O", 0.7644, 0.6204, 0.5384], ["Tb", 0.2075, 0.2841, 0.46], ["O", 0.7369, 0.2543, 0.8089], ["O", 0.5496, 0.5722, 0.3463], ["O", 0.6856, 0.0925, 0.4556], ["Hf", 0.729, 0.9917, 0.6728], ["O", 0.6115, 0.9739, 0.7358], ["Hf", 0.208, 0.9237, 0.6626], ["O", 0.8097, 0.9126, 0.618], ["Tb", 0.2484, 0.4926, 0.8046], ["O", 0.7842, 0.6819, 0.7237], ["O", 0.0395, 0.1528, 0.4124], ["O", 0.9542, 0.5031, 0.5621], ["O", 0.4243, 0.9598, 0.7913], ["Hf", 0.6746, 0.0325, 0.5348], ["Hf", 0.3058, 0.0781, 0.3763], ["Hf", 0.5271, 0.1549, 0.6125], ["O", 0.6061, 0.1721, 0.5369], ["O", 0.3701, 0.6814, 0.6238], ["Hf", 0.5243, 0.4541, 0.4078], ["O", 0.8695, 0.1775, 0.5656], ["O", 0.4807, 0.6896, 0.8051], ["O", 0.2491, 0.6081, 0.5202], ["O", 0.592, 0.5303, 0.6363], ["Hf", 0.6219, 0.2547, 0.4631], ["O", 0.0612, 0.4096, 0.7442], ["O", 0.5711, 0.6571, 0.5178], ["O", 0.0143, 0.7157, 0.3739], ["O", 0.7886, 0.9513, 0.512], ["Hf", 0.4255, 0.6805, 0.477], ["Hf", 0.0487, 0.4953, 0.4946], ["Hf", 0.1603, 0.7774, 0.4436], ["O", 0.0611, 0.1501, 0.629], ["O", 0.851, 0.8733, 0.4077], ["O", 0.4873, 0.8548, 0.5299], ["O", 0.1401, 0.7211, 0.6279], ["Hf", 0.7443, 0.4988, 0.6732], ["O", 0.7192, 0.6247, 0.4246], ["O", 0.354, 0.8016, 0.4333], ["O", 0.6585, 0.384, 0.3965], ["Hf", 0.8774, 0.6608, 0.7936], ["O", 0.7365, 0.4466, 0.7513], ["O", 0.9518, 0.8689, 0.524], ["H", 0.008, 0.7858, 0.3554], ["H", 0.9887, 0.4746, 0.3404], ["H", 0.6854, 0.1571, 0.2191], ["H", 0.3546, 0.9039, 0.3124], ["H", 0.5231, 0.3329, 0.9221], ["H", 0.0924, 0.1655, 0.8825], ["H", 0.2219, 0.9286, 0.9012], ["H", 0.782, 0.8095, 0.8463]]}, "structure_after_r2scan": {"lattice_angstrom": [[11.424, 0.0, 0.0], [-5.712, 9.894, 0.0], [0.0, 0.0, 25.184]], "sites_fractional": [["W", 0.1576, 0.5899, 0.0542], ["Se", 0.8243, 0.2564, 0.9879], ["Se", 0.8248, 0.2565, 0.1207], ["W", 0.3241, 0.9225, 0.0546], ["Se", 0.9913, 0.59, 0.9878], ["Se", 0.9917, 0.5894, 0.1213], ["W", 0.1561, 0.0893, 0.0547], ["Se", 0.8241, 0.7565, 0.9882], ["Se", 0.8234, 0.7564, 0.1213], ["W", 0.3243, 0.4231, 0.054], ["Se", 0.9897, 0.0893, 0.9883], ["Se", 0.99, 0.0896, 0.1212], ["W", 0.4902, 0.7557, 0.0539], ["Se", 0.1572, 0.4229, 0.9877], ["Se", 0.1581, 0.4231, 0.1205], ["W", 0.4908, 0.2557, 0.0543], ["Se", 0.1553, 0.9214, 0.9895], ["Se", 0.1569, 0.9226, 0.121], ["W", 0.6571, 0.5911, 0.0548], ["Se", 0.3225, 0.2546, 0.988], ["Se", 0.3243, 0.2564, 0.1204], ["W", 0.8239, 0.9227, 0.0546], ["Se", 0.4908, 0.5896, 0.9875], ["Se", 0.4897, 0.5896, 0.1207], ["W", 0.6578, 0.0896, 0.0546], ["Se", 0.3236, 0.7565, 0.9876], ["Se", 0.3244, 0.756, 0.1207], ["W", 0.8263, 0.4236, 0.0547], ["Se", 0.4908, 0.0877, 0.9883], ["Se", 0.491, 0.0897, 0.1208], ["W", 0.9893, 0.7546, 0.055], ["Se", 0.6612, 0.4265, 0.9896], ["Se", 0.6577, 0.4231, 0.1206], ["W", 0.9907, 0.2562, 0.0544], ["Se", 0.6577, 0.9231, 0.9879], ["Se", 0.6564, 0.9216, 0.1205], ["O", 0.4462, 0.285, 0.5844], ["O", 0.4855, 0.2575, 0.7852], ["O", 0.1199, 0.1175, 0.869], ["O", 0.1463, 0.034, 0.3287], ["O", 0.9069, 0.434, 0.3556], ["O", 0.025, 0.6451, 0.7644], ["O", 0.5663, 0.7599, 0.6985], ["Hf", 0.4268, 0.8075, 0.7534], ["Hf", 0.5748, 0.1391, 0.7599], ["O", 0.2717, 0.977, 0.8696], ["O", 0.2876, 0.1513, 0.67], ["O", 0.1727, 0.8124, 0.5241], ["O", 0.85, 0.2143, 0.6775], ["O", 0.0531, 0.3478, 0.4718], ["Hf", 0.2672, 0.2675, 0.6045], ["O", 0.5406, 0.1794, 0.6903], ["Hf", 0.9007, 0.8592, 0.6692], ["Hf", 0.05, 0.2768, 0.6896], ["O", 0.3038, 0.6108, 0.7219], ["O", 0.265, 0.7213, 0.8092], ["O", 0.4782, 0.1181, 0.4215], ["Hf", 0.2044, 0.8526, 0.7947], ["O", 0.1938, 0.979, 0.4302], ["O", 0.3895, 0.9786, 0.3406], ["Hf", 0.962, 0.0473, 0.5625], ["O", 0.7064, 0.3635, 0.6203], ["O", 0.6912, 0.128, 0.3546], ["O", 0.96, 0.6648, 0.476], ["O", 0.3705, 0.4674, 0.5828], ["Hf", 0.3271, 0.2794, 0.7377], ["Hf", 0.4186, 0.5738, 0.6586], ["Hf", 0.654, 0.4029, 0.8248], ["O", 0.6247, 0.0467, 0.6161], ["Hf", 0.132, 0.6079, 0.6823], ["Hf", 0.9798, 0.0252, 0.3558], ["Hf", 0.7327, 0.0351, 0.2981], ["O", 0.9242, 0.5061, 0.6722], ["O", 0.9218, 0.1538, 0.324], ["O", 0.3855, 0.5129, 0.4464], ["Hf", 0.6709, 0.7734, 0.3657], ["O", 0.3241, 0.3448, 0.8205], ["Hf", 0.8856, 0.3604, 0.6118], ["Hf", 0.5649, 0.5036, 0.5552], ["O", 0.2597, 0.8285, 0.7139], ["O", 0.0312, 0.8388, 0.8267], ["O", 0.0591, 0.4307, 0.8452], ["Hf", 0.3078, 0.7931, 0.5728], ["Tb", 0.8904, 0.2465, 0.4027], ["O", 0.8366, 0.3908, 0.4592], ["O", 0.6634, 0.5801, 0.8224], ["O", 0.2722, 0.3723, 0.6748], ["O", 0.8714, 0.689, 0.6312], ["O", 0.5918, 0.8182, 0.4322], ["O", 0.0939, 0.5932, 0.4234], ["O", 0.1576, 0.1841, 0.5363], ["O", 0.057, 0.8972, 0.7198], ["Hf", 0.9728, 0.7236, 0.5586], ["Tb", 0.0172, 0.0172, 0.7859], ["O", 0.3559, 0.2805, 0.396], ["O", 0.0574, 0.9351, 0.6141], ["O", 0.8539, 0.5279, 0.8457], ["O", 0.5161, 0.281, 0.8846], ["O", 0.3566, 0.9822, 0.6071], ["O", 0.803, 0.8956, 0.3085], ["Hf", 0.9378, 0.4403, 0.7964], ["O", 0.882, 0.0036, 0.7167], ["Hf", 0.6081, 0.6705, 0.7642], ["O", 0.797, 0.8351, 0.8076], ["Hf", 0.7682, 0.7843, 0.4859], ["O", 0.1303, 0.2304, 0.7522], ["Hf", 0.8627, 0.5501, 0.4094], ["O", 0.5731, 0.874, 0.3361], ["Hf", 0.5349, 0.9732, 0.3992], ["O", 0.5439, 0.3894, 0.4874], ["O", 0.2425, 0.0847, 0.7797], ["O", 0.4681, 0.4928, 0.7344], ["O", 0.6896, 0.0759, 0.2274], ["Hf", 0.3209, 0.1789, 0.8484], ["O", 0.0831, 0.4318, 0.6373], ["O", 0.7631, 0.6301, 0.538], ["Tb", 0.2103, 0.2949, 0.4597], ["O", 0.7386, 0.2732, 0.8048], ["O", 0.5496, 0.5838, 0.3457], ["O", 0.6866, 0.1061, 0.4555], ["Hf", 0.7285, 0.0107, 0.6729], ["O", 0.6125, 0.9896, 0.7365], ["Hf", 0.2064, 0.9416, 0.6612], ["O", 0.8076, 0.9293, 0.6191], ["Tb", 0.2484, 0.5037, 0.8025], ["O", 0.7851, 0.7016, 0.7234], ["O", 0.0436, 0.1666, 0.4101], ["O", 0.9567, 0.5196, 0.5612], ["O", 0.418, 0.9754, 0.7888], ["Hf", 0.6776, 0.0495, 0.5353], ["Hf", 0.3087, 0.0922, 0.3753], ["Hf", 0.5262, 0.1724, 0.6112], ["O", 0.6068, 0.1883, 0.5364], ["O", 0.3278, 0.6794, 0.629], ["Hf", 0.5248, 0.4679, 0.4076], ["O", 0.8671, 0.1962, 0.5656], ["O", 0.4853, 0.7109, 0.8044], ["O", 0.2473, 0.6259, 0.5195], ["O", 0.5912, 0.5441, 0.6371], ["Hf", 0.6241, 0.2698, 0.4624], ["O", 0.0637, 0.4323, 0.7407], ["O", 0.5706, 0.6715, 0.5199], ["O", 0.0131, 0.7342, 0.3744], ["O", 0.7916, 0.9675, 0.5136], ["Hf", 0.4265, 0.6946, 0.4781], ["Hf", 0.0474, 0.5055, 0.4931], ["Hf", 0.1616, 0.7935, 0.4434], ["O", 0.0602, 0.1681, 0.629], ["O", 0.8507, 0.8907, 0.41], ["O", 0.4881, 0.866, 0.5333], ["O", 0.1315, 0.7437, 0.6241], ["Hf", 0.7509, 0.5201, 0.6723], ["O", 0.7167, 0.6421, 0.4246], ["O", 0.356, 0.8182, 0.4347], ["O", 0.6628, 0.4015, 0.3965], ["Hf", 0.8765, 0.6791, 0.7943], ["O", 0.7427, 0.4684, 0.75], ["O", 0.9502, 0.8793, 0.5242], ["H", 0.0259, 0.7996, 0.3476], ["H", 0.9988, 0.4915, 0.3438], ["H", 0.6852, 0.153, 0.2152], ["H", 0.3584, 0.9174, 0.311], ["H", 0.5336, 0.2892, 0.9222], ["H", 0.1072, 0.1922, 0.8787], ["H", 0.1939, 0.9349, 0.8928], ["H", 0.7737, 0.8276, 0.8448]]}, "definitions": "The barrier for holes is the channel's valence edge less the insulator's, and that for electrons is the insulator's conduction edge less the channel's. By our own rule, the glass's valence edge passes over one filled level for every 20 anions, which in oxides usually puts it 0.2 to 0.7 eV under the highest, and with nitrogen can put it further. Its conduction edge passes over up to as many empty levels that are spread over fewer than ten atoms.", "run_times": ["r²SCAN and HSE06 on the channel in our DFT code, 2 runs (3 to 12 atoms): 24 to 45 s each on 16 vCPUs (AMD EPYC, Intel Xeon).", "melt, quench and vibrations of the glass with PET-MAD, 6 runs (106 atoms): 984 to 2,112 s each on 4 vCPUs (AMD EPYC, Intel Xeon).", "r²SCAN relaxation of the glass in our DFT code, 6 runs (106 atoms): 110 to 734 s each on 16 vCPUs (AMD EPYC).", "levels of the glass in our DFT code, once with HSE06 and twice with dielectric-dependent PBE0, 6 runs (106 atoms): 487 to 1,004 s each on 16 vCPUs (AMD EPYC, Intel Xeon).", "melt and quench of the film with PET-MAD, 16 runs (130 atoms): 1,144 to 5,688 s each on 4 vCPUs (AMD EPYC, Intel Xeon).", "relaxation of the sheet on the film with PET-MAD and D3, 16 runs (166 atoms): 250 to 602 s each on 4 vCPUs (AMD EPYC, Intel Xeon).", "r²SCAN+rVV10 relaxation of the stack in our DFT code, 16 runs (166 atoms): 117 to 175 s each on 16 vCPUs (AMD EPYC, Intel Xeon)."]}